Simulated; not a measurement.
{"formula": "Ba2CuWO6", "space_group": "I4/mmm", "property": "altermagnetism and spin splitting", "method": {"name": "r²SCAN+U (U = 3 eV on Cu and 3 eV on W)", "program": "dft", "known_error": "Its classing of a given order agreed with a second analysis for all 137 antiferromagnets in our tests, so it is as sure as the calculated order and structure."}, "notes": ["In the calculated order, spins are opposed in half of the Cu–Cu pairs at 5.56 Å and in half at 5.88 Å. The real crystal's pattern can be another.", "The values leave out spin–orbit coupling.", "The remaining notes are on the crystal's structure and ground state.", "A measured crystal that otherwise matches it is reported with a distortion to a lower symmetry, which the calculated one lacks.", "In our tests on ten oxides and oxychlorides of divalent Cu, the gap in r²SCAN with a U missed measured ones by 0.4 eV on average, and was from 1.0 too narrow to 0.4 too wide.", "r²SCAN+U can choose the wrong magnetic order, or give one to a crystal that really has none."], "values": {"is_altermagnet": false, "largest_spin_moment_within_a_sphere_μB": 0.73}, "structure": {"cell": {"a": 5.557, "c": 8.74}, "sites": [["Ba", "4d", 0, 0.5, 0.25], ["Cu", "2a", 0, 0, 0], ["W", "2b", 0, 0, 0.5], ["O", "4e", 0, 0, 0.2811], ["O", "8h", 0.2543, 0.2543, 0]], "relaxed_in": "r²SCAN+U (U = 3 eV on Cu and 3 eV on W)", "starting_structure": "a measured one from the Crystallography Open Database"}, "ground_state": {"method": "r²SCAN+U", "program": "dft", "energy_above_hull_meV_per_atom": 4, "magnetic_order": "antiferromagnetic"}, "notes_on_the_results": {"notes": ["It isn't an altermagnet, since a translation takes one spin's atoms to the other's, which makes the two spins' bands the same at every k-point. None of the orders that were searched is one.", "The remaining notes are on the crystal's structure and ground state.", "The crystal's relaxation began in space group I4/m with 10 atoms in the primitive cell, and ended within 0.03 Å of the higher symmetry of space group I4/mmm."]}}